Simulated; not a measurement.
{"material": "amorphous Ti₀.₉Mg₀.₁O₁.₉ on GaN", "family": "amorphous insulators on GaN and silicon carbide", "design": {"channel": "GaN", "host": "Ti", "guest": "Mg", "share": 0.1, "nitrogen": 0}, "what": "one cell of amorphous Ti₀.₉Mg₀.₁O₁.₉", "formula": "Mg4Ti33O70", "method": "Quenched from the melt with the learned potential PET-MAD, which also gave the vibrations, and relaxed with its cell in r²SCAN (our DFT code). The gap with vibrations is from one snapshot, so its difference from the gap at rest is noisy. A gap is at Γ. It passes over one filled level for every 20 anions, and up to as many empty ones that are spread over fewer than ten atoms. The number of empty levels that are passed over is 0 in r²SCAN, 0 in HSE06, and in dielectric-dependent PBE0 0 at rest and 1 in the snapshot. So those four gaps may not all end on the same level. With no empty level passed over in each, and the same filled ones, the gaps would be 3.39, 4.60, 5.01 and 4.60 eV. Our DFT code is version 0.2.0, and VASP is version 6.6.1, in our patched build r10. PET-MAD gives forces in two ways, as the gradient of its energy and by a quicker direct prediction, which needn't agree with it. This cell was quenched with the gradient, and the glasses in the method's own check against measurements with the direct forces. The optical permittivity is from r²SCAN in VASP.", "check_against_measurements": {"summary": "Barriers for holes were compared with 18 photoemission values from three groups, mostly of simple oxides on GaN. A change of insulator within one group's values was 0.63 eV off, against 1.03 eV for predicting no change, but among the metal oxides alone it was hardly better than predicting no change. Barriers for electrons failed the same check (1.6 eV off, no better than no change), and oxynitrides, the interface's own dipole and the other properties are unchecked.", "properties": {"barrier for holes": {"bar": "missed, with an error in a change of 0.63 eV, where 0.5 was allowed and predicting no change gives 1.03", "least_change_taken_as_resolved": "0.65 eV"}}, "failed": {"barrier for electrons": "an error in a change of 1.63 eV, against a bar of 0.50 and 1.60 for predicting no change"}}, "known_limit": "Against 12 measured cases on GaN and SiC, ten of this method's conduction edges were within about 0.8 eV, as often high as low. MgO's was about 3 eV too low, and that of an oxide of Al and Ti 1.5 eV too high. So a change in the barrier for electrons between insulators was no better than predicting none.", "caveats": ["By our own rule, a cell is partly crystallised if its cations' strongest Bragg peak is over half a perfect crystal's. Glassy ones have 0.15 to 0.4 of it, and some lie between.", "The hybrid's gaps of these glasses can miss those of real films by about 2 eV either way. Silica's is 9.9 eV against a measured 8.9 (Afanas'ev and Stesmans, 2000), and MgO's barriers on GaN are 2.3 eV for holes and 0.1 for electrons, against a measured 1.2 and 2.8 (Supardan and colleagues, 2019)."], "quench_ps": 14.4, "partly_crystallised": false, "density_g_cm3": 3.371, "optical_permittivity_zz": 4.684, "gap_ev": {"r2scan": 3.386, "hse06": 4.602, "dielectric_dependent_pbe0": 5.011, "dielectric_dependent_pbe0_with_vibrations": 4.619}, "cations": {"Mg": {"anions_around": 5.0, "median_bond_angstrom": 2.046}, "Ti": {"anions_around": 5.212, "median_bond_angstrom": 1.902}}, "largest_force_left_ev_angstrom": 0.041, "structure_from_learned_potential": {"lattice_angstrom": [[11.225, 0.0, 0.0], [0.0, 11.225, 0.0], [0.0, 0.0, 11.225]], "sites_fractional": [["O", 0.4585, 0.9394, 0.1697], ["Ti", 0.8926, 0.9478, 0.8312], ["O", 0.4817, 0.0531, 0.649], ["O", 0.8401, 0.8164, 0.9243], ["Ti", 0.4931, 0.5312, 0.0681], ["Ti", 0.9347, 0.8165, 0.3162], ["Ti", 0.1718, 0.6485, 0.5821], ["Ti", 0.3973, 0.1951, 0.6717], ["Ti", 0.5678, 0.8066, 0.1457], ["Ti", 0.8181, 0.8818, 0.0799], ["O", 0.3463, 0.2522, 0.5191], ["O", 0.1785, 0.8169, 0.5845], ["O", 0.038, 0.459, 0.9246], ["O", 0.0763, 0.698, 0.9424], ["O", 0.2843, 0.9946, 0.4686], ["O", 0.8769, 0.5309, 0.0928], ["O", 0.2206, 0.3369, 0.1562], ["Ti", 0.5869, 0.7535, 0.6189], ["O", 0.5277, 0.7183, 0.2786], ["O", 0.6723, 0.331, 0.4848], ["O", 0.0641, 0.6079, 0.4714], ["O", 0.3165, 0.8777, 0.7701], ["O", 0.8831, 0.8686, 0.4786], ["Ti", 0.7597, 0.2951, 0.3502], ["O", 0.057, 0.0487, 0.5821], ["O", 0.0323, 0.214, 0.1029], ["O", 0.7317, 0.7341, 0.141], ["O", 0.4343, 0.3681, 0.6891], ["O", 0.6591, 0.7922, 0.4777], ["O", 0.083, 0.6163, 0.7207], ["O", 0.7139, 0.0542, 0.5349], ["O", 0.6704, 0.874, 0.6983], ["Ti", 0.1622, 0.5798, 0.8597], ["Ti", 0.7707, 0.5803, 0.1951], ["Ti", 0.5589, 0.0927, 0.2216], ["O", 0.1404, 0.9745, 0.0454], ["O", 0.1221, 0.264, 0.6001], ["O", 0.2895, 0.5447, 0.6103], ["O", 0.618, 0.145, 0.8161], ["Ti", 0.9453, 0.5207, 0.3987], ["O", 0.6703, 0.9401, 0.0888], ["Ti", 0.1296, 0.7699, 0.0854], ["O", 0.3204, 0.1241, 0.049], ["O", 0.7142, 0.3621, 0.722], ["O", 0.431, 0.3693, 0.0374], ["O", 0.9477, 0.8403, 0.7098], ["O", 0.8159, 0.9165, 0.274], ["Ti", 0.6539, 0.0288, 0.6793], ["Mg", 0.1421, 0.3348, 0.993], ["O", 0.1242, 0.206, 0.8809], ["Ti", 0.0486, 0.2632, 0.2609], ["Ti", 0.421, 0.6127, 0.3431], ["Ti", 0.2389, 0.8626, 0.3787], ["O", 0.2406, 0.889, 0.2236], ["O", 0.8963, 0.0175, 0.9992], ["Ti", 0.3626, 0.2534, 0.1355], ["Ti", 0.7748, 0.2383, 0.8072], ["O", 0.4973, 0.5272, 0.4643], ["Ti", 0.1996, 0.1588, 0.5058], ["O", 0.6762, 0.2047, 0.2541], ["O", 0.6309, 0.5098, 0.1387], ["Ti", 0.0206, 0.8958, 0.5676], ["Ti", 0.3182, 0.9541, 0.0828], ["O", 0.7958, 0.4514, 0.3078], ["O", 0.0458, 0.4277, 0.3034], ["O", 0.549, 0.1589, 0.0624], ["Ti", 0.3722, 0.4339, 0.5216], ["Ti", 0.4941, 0.1067, 0.927], ["O", 0.0762, 0.8669, 0.3896], ["O", 0.4427, 0.8199, 0.5754], ["Mg", 0.207, 0.4951, 0.2399], ["O", 0.9774, 0.8225, 0.1528], ["O", 0.519, 0.5045, 0.896], ["O", 0.2559, 0.431, 0.8831], ["Ti", 0.0507, 0.0874, 0.9888], ["Ti", 0.3429, 0.9348, 0.6259], ["O", 0.8015, 0.0611, 0.7625], ["Mg", 0.6416, 0.6004, 0.821], ["Ti", 0.3995, 0.7851, 0.8762], ["Ti", 0.4073, 0.3897, 0.855], ["O", 0.652, 0.5967, 0.642], ["O", 0.0356, 0.0227, 0.8229], ["O", 0.8152, 0.5723, 0.8513], ["O", 0.301, 0.71, 0.4006], ["Ti", 0.8804, 0.4615, 0.9467], ["O", 0.6006, 0.9871, 0.3374], ["O", 0.8805, 0.6564, 0.3205], ["Ti", 0.7148, 0.4494, 0.587], ["O", 0.396, 0.2179, 0.8443], ["O", 0.2885, 0.8072, 0.017], ["O", 0.8069, 0.313, 0.944], ["O", 0.2967, 0.4665, 0.3879], ["Mg", 0.9378, 0.6986, 0.8189], ["O", 0.151, 0.1793, 0.3523], ["O", 0.4317, 0.1849, 0.2654], ["O", 0.9101, 0.2325, 0.3394], ["O", 0.8653, 0.476, 0.5342], ["Ti", 0.7227, 0.9296, 0.4242], ["O", 0.5073, 0.7069, 0.0319], ["O", 0.1516, 0.6467, 0.1706], ["Ti", 0.0684, 0.1723, 0.7289], ["O", 0.4464, 0.9528, 0.9386], ["O", 0.5258, 0.732, 0.7892], ["O", 0.9262, 0.243, 0.7432], ["O", 0.3841, 0.5479, 0.1916], ["O", 0.3018, 0.6528, 0.8519], ["O", 0.2636, 0.1033, 0.6746]]}, "structure_after_r2scan": {"lattice_angstrom": [[11.384, -0.015, 0.481], [-0.015, 10.95, -0.118], [0.481, -0.118, 11.076]], "sites_fractional": [["O", 0.4605, 0.9385, 0.163], ["Ti", 0.8942, 0.95, 0.8447], ["O", 0.4845, 0.0649, 0.6342], ["O", 0.8404, 0.8174, 0.9386], ["Ti", 0.505, 0.5349, 0.0701], ["Ti", 0.9313, 0.8146, 0.3298], ["Ti", 0.1501, 0.6436, 0.5754], ["Ti", 0.3953, 0.2057, 0.6695], ["Ti", 0.5792, 0.8092, 0.1443], ["Ti", 0.8275, 0.8861, 0.1018], ["O", 0.3494, 0.2604, 0.516], ["O", 0.162, 0.8132, 0.5751], ["O", 0.0328, 0.4514, 0.9158], ["O", 0.0807, 0.7001, 0.9422], ["O", 0.2851, 0.9933, 0.4614], ["O", 0.8715, 0.5303, 0.0909], ["O", 0.2282, 0.3345, 0.1603], ["Ti", 0.571, 0.7212, 0.578], ["O", 0.5156, 0.7331, 0.2786], ["O", 0.6553, 0.3435, 0.4947], ["O", 0.0395, 0.622, 0.4734], ["O", 0.3068, 0.8941, 0.7538], ["O", 0.8746, 0.8699, 0.4909], ["Ti", 0.7591, 0.2837, 0.3657], ["O", 0.0597, 0.053, 0.587], ["O", 0.0412, 0.2132, 0.1097], ["O", 0.7377, 0.7378, 0.156], ["O", 0.4312, 0.3832, 0.6872], ["O", 0.6654, 0.7546, 0.4452], ["O", 0.0676, 0.6095, 0.7218], ["O", 0.7228, 0.0845, 0.5222], ["O", 0.6496, 0.8851, 0.6208], ["Ti", 0.1578, 0.5784, 0.8513], ["Ti", 0.7663, 0.5758, 0.2067], ["Ti", 0.5672, 0.086, 0.2229], ["O", 0.1555, 0.9685, 0.0405], ["O", 0.121, 0.2721, 0.6045], ["O", 0.2524, 0.5145, 0.587], ["O", 0.6129, 0.1417, 0.8144], ["Ti", 0.9391, 0.5138, 0.3986], ["O", 0.6799, 0.9536, 0.1128], ["Ti", 0.1337, 0.7655, 0.0898], ["O", 0.331, 0.121, 0.0522], ["O", 0.7181, 0.3452, 0.736], ["O", 0.4434, 0.3679, 0.037], ["O", 0.9443, 0.8379, 0.7176], ["O", 0.8174, 0.9201, 0.2889], ["Ti", 0.6578, 0.0394, 0.6645], ["Mg", 0.1413, 0.341, 0.0027], ["O", 0.1332, 0.2072, 0.8844], ["Ti", 0.0551, 0.2582, 0.27], ["Ti", 0.4162, 0.6202, 0.3437], ["Ti", 0.2301, 0.8574, 0.3791], ["O", 0.241, 0.8705, 0.2181], ["O", 0.9048, 0.0214, 0.0139], ["Ti", 0.3709, 0.2526, 0.1435], ["Ti", 0.7697, 0.2257, 0.8259], ["O", 0.4832, 0.579, 0.4924], ["Ti", 0.2038, 0.1659, 0.5063], ["O", 0.6821, 0.1993, 0.2621], ["O", 0.6251, 0.5105, 0.1626], ["Ti", 0.013, 0.8986, 0.5702], ["Ti", 0.3276, 0.9437, 0.077], ["O", 0.7997, 0.4416, 0.3122], ["O", 0.0582, 0.4268, 0.3127], ["O", 0.5545, 0.1531, 0.0618], ["Ti", 0.38, 0.4392, 0.5244], ["Ti", 0.487, 0.1105, 0.93], ["O", 0.0706, 0.8767, 0.3881], ["O", 0.4365, 0.8178, 0.5462], ["Mg", 0.2214, 0.4977, 0.2447], ["O", 0.9812, 0.8249, 0.1593], ["O", 0.5197, 0.5154, 0.8909], ["O", 0.2593, 0.4472, 0.9063], ["Ti", 0.0635, 0.0825, 0.991], ["Ti", 0.3573, 0.9466, 0.6067], ["O", 0.7933, 0.041, 0.767], ["Mg", 0.6392, 0.6361, 0.8333], ["Ti", 0.3818, 0.7892, 0.8426], ["Ti", 0.409, 0.4007, 0.8615], ["O", 0.6596, 0.5919, 0.6473], ["O", 0.0419, 0.0193, 0.8265], ["O", 0.8097, 0.5713, 0.8548], ["O", 0.2755, 0.6932, 0.3952], ["Ti", 0.8738, 0.4559, 0.9427], ["O", 0.5954, 0.9801, 0.3502], ["O", 0.8775, 0.6523, 0.323], ["Ti", 0.7199, 0.4401, 0.6056], ["O", 0.3972, 0.2253, 0.8425], ["O", 0.2995, 0.789, 0.0058], ["O", 0.7888, 0.311, 0.9617], ["O", 0.348, 0.4553, 0.3656], ["Mg", 0.9367, 0.6963, 0.8289], ["O", 0.1569, 0.1751, 0.3537], ["O", 0.4364, 0.1813, 0.2687], ["O", 0.9128, 0.228, 0.3502], ["O", 0.8701, 0.451, 0.5371], ["Ti", 0.709, 0.9224, 0.437], ["O", 0.5531, 0.7035, 0.0204], ["O", 0.1448, 0.6354, 0.1687], ["Ti", 0.0719, 0.1733, 0.7362], ["O", 0.4446, 0.9501, 0.9267], ["O", 0.5223, 0.7465, 0.7641], ["O", 0.9263, 0.2334, 0.7668], ["O", 0.3822, 0.5706, 0.1763], ["O", 0.2918, 0.6551, 0.799], ["O", 0.2637, 0.1127, 0.6704]]}, "run_times": ["r²SCAN and HSE06 on the channel's crystal in our DFT code (4 atoms): 11 s on 16 vCPUs (Intel Xeon).", "melt and quench of the insulator on the channel with PET-MAD, 10 runs (290 atoms): 891 to 1,621 s each on 16 vCPUs (AMD EPYC, Intel Xeon).", "r²SCAN relaxation of the stack in our DFT code, 10 runs (380 atoms): 381 to 941 s each on 16 vCPUs (AMD EPYC, Intel Xeon).", "melt, quench and vibrations of the glass with PET-MAD, on its energy's gradient, 6 runs (107 atoms): 3,519 to 4,189 s each on 4 vCPUs (AMD EPYC).", "r²SCAN relaxation of the glass in our DFT code, 6 runs (107 atoms): 261 to 905 s each on 16 vCPUs (AMD EPYC, Intel Xeon).", "levels of the glass in our DFT code, once with HSE06 and twice with dielectric-dependent PBE0, 6 runs (107 atoms): 332 to 819 s each on 16 vCPUs (AMD EPYC, Intel Xeon)."]}